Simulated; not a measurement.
{"formula": "Ca2Sc2Sn2O", "space_group": "I4/mmm", "property": "plasma frequency and Fermi velocity", "method": {"name": "r²SCAN", "program": "The DFT code and BoltzTraP2 26.3.1", "known_error": "In our tests on 28 metals, its plasma frequencies missed the measured ones by 13% in the median and were mostly too high, most of all in the magnets Fe and FeSn, at 1.7 and 2.6 times the measured."}, "notes": ["BoltzTraP2 interpolated the bands from 302 irreducible k-points. The sums over the Fermi surface are at 300 K, without spin–orbit coupling. The plasma frequency is Drude's, unscreened. All electrons are taken to have one mean free path λ, which isn't calculated. Correlations that make electrons heavier are left out."], "caution": "The crystal's structure or ground state is in some doubt; see the notes after the results.", "structure": {"cell": {"a": 4.455, "c": 16.284}, "sites": [["Ca", "4e", 0, 0, 0.1678], ["Sc", "4c", 0, 0.5, 0], ["Sn", "4e", 0, 0, 0.3717], ["O", "2a", 0, 0, 0]], "relaxed_in": "r²SCAN", "starting_structure": "a calculated one from the Alexandria database"}, "values": {"plasma_frequency_eV": 1.53, "rms_fermi_velocity_1e5_m_per_s": 4.47, "resistivity_times_mean_free_path_1e-16_ohm_m2": 109, "lowest_plasma_frequency_eV": 1.18, "highest_plasma_frequency_eV": 1.69, "resistivity_times_mean_free_path_along_best_axis_1e-16_ohm_m2": 91.4, "resistivity_times_mean_free_path_along_worst_axis_1e-16_ohm_m2": 175}, "ground_state": {"method": "r²SCAN", "program": "dft", "energy_above_hull_meV_per_atom": 0, "magnetic_order": "none"}, "notes_on_the_results": {"notes": ["The plasma frequency is 1.69 eV in the ab plane and 1.18 along c, with a root mean square of 1.53. On their own k-mesh, these sums have 0.10 states per eV and atom at the Fermi level.", "The resistivity times λ is 91.4 × 10⁻¹⁶ Ω m² in the ab plane and 175 along c, with a harmonic mean of 109.", "The remaining notes are on the crystal's structure and ground state.", "The ground state's bands, in r²SCAN, touch or overlap only slightly, and that functional can close a real gap."]}, "run_times": {"this_property": ["r²SCAN single point with band energies, 2 runs (7 atoms, 400 k-points): 14 s (bands at 60 k-points) and 22 s (bands at 157 k-points) on 4 vCPUs (AMD EPYC).", "r²SCAN single point with band energies, 3 runs (7 atoms, 400 k-points): from 8 s (bands at 302 k-points) to 9 s (bands at 320 k-points) on 16 vCPUs (AMD EPYC), summing to 25 s.", "BoltzTraP2, band interpolation and Boltzmann transport, 3 runs (7 atoms, 6 bands): from 3 s (60 irreducible k-points) to 5 s (302 irreducible k-points) on 4 vCPUs (Intel Xeon), summing to 12 s.", "Together these used 9.9 vCPU-minutes."]}}